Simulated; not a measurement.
{"formula": "SrLaAgTe2Se", "space_group": "Cmcm", "property": "lattice thermal conductivity", "of": {"temperature_K": 600}, "method": {"name": "the phonons' Boltzmann equation with three-phonon, four-phonon and isotope scattering, and wave-like tunnelling between branches, on forces from r²SCAN+rVV10", "program": "The DFT code, phono3py 4.13 and FourPhonon 1.3, with our own scripts for the force constants", "known_error": "In our tests near 300 K, some in PBEsol, crystals that were too anharmonic for this method or had imaginary modes came out at 0.3 to 4 times the measured value."}, "notes": ["The crystal is taken as perfectly ordered, and any mixing of its elements on one kind of site, as in a solid solution, would usually lower the conductivity, and greatly if their masses differ widely.", "Wavevectors q are in the reciprocal axes of the conventional cell.", "The values leave out spin–orbit coupling.", "The remaining notes are on the crystal's structure and ground state.", "r²SCAN+rVV10 puts Cu's and Ag's filled d levels too high, so such a compound's gap is typically 0.6 to 1.1 eV too narrow, and can close.", "With spin–orbit coupling a gap in r²SCAN+rVV10 is usually too narrow, so it needn't be nearer the real one than the gap without."], "caution": "Some of these results are doubtful; see the notes after them.", "values": {"conductivity_W_per_m_K": null}, "structure": {"cell": {"a": 4.475, "b": 14.593, "c": 11.16}, "sites": [["Ag", "4c", 0, 0.4773, 0.25], ["Sr", "4c", 0, 0.7359, 0.25], ["La", "4a", 0, 0, 0], ["Te", "8f", 0, 0.3497, 0.0643], ["Se", "4c", 0, 0.0831, 0.25]], "relaxed_in": "r²SCAN+rVV10", "starting_structure": "a calculated one from the Open Quantum Materials Database"}, "ground_state": {"method": "r²SCAN+rVV10", "program": "dft", "energy_above_hull_meV_per_atom": 32, "magnetic_order": "none"}, "notes_on_the_results": {"notes": ["The conductivity isn't settled, since in displacements as large as thermal motion's at 600 K the cubic forces are 30.4% of the harmonic ones, and we trust force constants of the lattice at rest only up to 30%. Its phonons' widths are on average 6.0% of their frequencies. The fitted force constants give no imaginary phonon.", "The solution itself came to 0.70 W/(m K), as a mean over directions. That and the figures below may be far off, and count as no values. In our tests, crystals that were too anharmonic mostly came out at 0.4 to 0.9 times their measured conductivities, but CuI at 4 times. The force constants were fitted to the forces in 118 randomly displaced supercells, with Born charges found by perturbation theory with r²SCAN.", "By direction, the solution came to 0.94 W/(m K) along a, 0.56 along b and 0.61 along c.", "The heat capacity is 1.36 MJ/(m³ K). In displacements as large as classical thermal motion's, the cubic forces are 30% of the harmonic ones. The strongest bonds set that figure, which says little of a loosely held atom. Over all the modes, most of which carry little heat, the phonons' widths are on average 6.0% of their frequencies. Four-phonon collisions make 19% of the scattering of those that carry the heat.", "Half of the heat is carried by phonons below 32 cm⁻¹, and nine tenths below 92, in a spectrum that reaches 176. Half is carried by free paths of over 9.0 nm, in modes that hold 1.1% of the heat capacity. Half is carried by phonons that are faster than 1.6 km/s, and half by those that live longer than 5.0 ps. These medians follow whichever modes still carry the heat, so more scattering can raise them.", "By frequency, in steps of 20 cm⁻¹ from zero, the shares of the heat are 26, 37, 20, 5, 5 and 4%, with 4% above 120. By branch, counted from the lowest at each wavevector, the first 6 carry 26, 20, 22, 6, 5 and 1%, and the other 30 together 19%.", "These are the 8 modes with the largest shares of the heat on this mesh of 750 wavevectors, each with its number of equivalent wavevectors, its frequency, speed and lifetime, and their joint share: branch 1 at q = (1/15, 1/5, 0), ×4, 12 cm⁻¹, 1.8 km/s, 91 ps, 4.7%; branch 3 at q = (0, 1/5, 0), ×2, 15 cm⁻¹, 3.3 km/s, 40 ps, 3.7%; branch 3 at q = (1/15, 0, 0), ×2, 18 cm⁻¹, 3.5 km/s, 27 ps, 3.2%; branch 3 at q = (0, 0, 1/5), ×2, 21 cm⁻¹, 3.2 km/s, 14 ps, 1.8%; branch 3 at q = (1/15, 1/5, 1/5), ×8, 31 cm⁻¹, 3.1 km/s, 5.0 ps, 1.6%; branch 3 at q = (1/15, 0, 1/5), ×4, 27 cm⁻¹, 3.3 km/s, 7.8 ps, 1.6%; branch 1 at q = (1/15, 1/5, 1/5), ×8, 16 cm⁻¹, 1.7 km/s, 16 ps, 1.5%; branch 3 at q = (1/15, 1/5, 0), ×4, 25 cm⁻¹, 3.5 km/s, 7.7 ps, 1.5%. The modes nearest Γ also stand for the longer waves that the mesh misses, so their shares, and those of the lowest frequencies, depend on the mesh. The four-phonon rates are sampled at random, so the lifetime and share of a mode that is scattered mostly that way can be far off.", "It would be 20% higher without four-phonon scattering, the same with one isotope of each element, and the same by relaxation times, which treat every collision as resisting the flow. Tunnelling between modes gives 22% of it, or 0.16 W/(m K), which is left out of the shares of the heat above. Our own correction for the longest sound waves, which phono3py's mesh samples poorly, gives 9% of the conductivity. In grains of 100 nm, whose walls scatter every phonon, it is 0.61 W/(m K), or 87% as much. That includes 0.16 W/(m K) of tunnelling, which was calculated again with the walls' scattering added to the modes' widths. Of the heat in those grains, tunnelling aside, half is carried below 37 cm⁻¹ and nine tenths below 99, and the lowest three branches carry 62%. With tunnelling, the conductivity within such a grain is 0.81 W/(m K) along a, 0.46 along b and 0.55 along c. Tunnelling isn't calculated again for the mean values without four-phonon scattering and with one isotope of each element, but is held at 0.16 W/(m K).", "By the fitted force constants, the lowest optical mode at Γ is 43 cm⁻¹, with 44% of its kinetic energy on Te, 30% on La and 16% on Sr; and the lowest mode of the waves that double the cell, at q = (0, 0, 1/2), is 26 cm⁻¹, moving the atoms mostly along b, with 41% of its kinetic energy on Te, 21% on La, 16% on Sr and 12% on Ag. Under 40 cm⁻¹ the fit can be off by tens of cm⁻¹, and can hide a weak instability. A mode can be low because its atoms are heavy, so these shares needn't show which atom is held most loosely.", "At 600 K its phonons are strongly damped. Heat then also shifts their frequencies, which is left out, and can change the value by a third or more.", "A separate calculation of its harmonic spectrum, by frozen waves, found no imaginary mode at its own wavevectors."]}, "run_times": {"this_property": ["Drawing of randomly displaced supercells: 1 s on 4 vCPUs (AMD EPYC).", "r²SCAN+rVV10 single point, 122 runs: from 9 s (36 atoms, 2×2×2 k-mesh) to 53 s (60 atoms, 12 k-points) on 16 vCPUs (AMD EPYC), summing to 49 min.", "r²SCAN DFPT permittivity and Born charges with their ground state (12 atoms, 48 k-points, further k-points of its own for the field's response): 64 s on 16 vCPUs (AMD EPYC).", "phono3py and FourPhonon, phonon Boltzmann transport with three-phonon scattering and randomly sampled four-phonon processes, after a fit of force constants to given forces (12 atoms, 750 three-phonon q-points): 8.3 min on 16 vCPUs (Intel Xeon).", "Together these used 16 vCPU-hours."]}}